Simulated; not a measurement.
{"formula": "Y5Zn2", "space_group": "C2/c", "property": "orbital make-up of the electronic states", "method": {"name": "r²SCAN, with Löwdin's projections of the states", "program": "our DFT code", "known_error": "In our tests on 61 crystals, our DFT code and VASP agreed within 0.05 eV on a centre and 1 point on a share nine times in ten, but another choice of orbitals often changes a share by 10 to 60% of itself, and typically moves a centre by 0.1 eV, or by 0.3 for an early metal's d and 0.7 for a metal's p."}, "notes": ["Our DFT code projects the states on free atoms' orbitals, made orthogonal by Löwdin's method, and our own script averages over energy, so counts and shares are approximate.", "A shell's centre is the mean energy of the middle 80% of its filled states, over all its element's atoms, and its marks are the means around their 10% and 90% points. Its count includes its share of the bonds, so a formally empty shell has one too.", "In our tests against measurement (in arXiv:1505.05245 and arXiv:2007.11150), r²SCAN put the d states of Zn and Cd 1.6 to 3.2 eV too high.", "Energies are from the Fermi level, and states are counted down to −17 eV. A shell may have gaps between its marks, so its centre is a mean and needn't be a level. Weight in a distant band can pull a mark far out, and the centre too.", "Densities of states are of both spins, and are converged to about 5%, except beside narrow peaks and in dips. Those at the Fermi level are averaged over about 0.1 eV, so beside a steep edge they take in its tail.", "The rest of the states lies in shells that aren't named, such as most elements' outer s, or in no orbital, as between the atoms. Most metals' empty p shells aren't projected on, so their neighbours' counts and shares take in part of that weight.", "The d shell of Y is wide enough to take in part of the neighbours' states, so its weight in the filled states and at the Fermi level can be too high."], "caution": "The crystal's structure or ground state is in some doubt; see the notes after the results.", "values": {"filled_shells": {"Y 4d": {"electrons_per_atom": 2.2, "centre_eV": -1.21, "lower_mark_eV": -3.5, "upper_mark_eV": -0.3}, "Zn 3d": {"electrons_per_atom": 9.9, "centre_eV": -7.32, "lower_mark_eV": -7.4, "upper_mark_eV": -7.3}}, "states_at_the_fermi_level_per_eV_per_atom": 0.65, "mean_states_per_eV_per_atom_in_ranges_from_the_fermi_level": {"−1.5 to 0 eV": 0.92, "−0.3 to 0 eV": 0.52, "0 to 0.3 eV": 0.84, "0 to 1.5 eV": 1.2}, "shares_at_the_fermi_level_percent": {"Y 4d": 84, "Zn 3d": 1, "the rest": 16}, "states_at_the_fermi_level_per_eV_per_atom_of_its_element": {"Y 4d": 0.76, "Zn 3d": 0.016}}, "structure": {"cell": {"a": 16.643, "b": 6.734, "c": 7.012, "beta": 94.4}, "sites": [["Y", "4e", 0, 0.0488, 0.25], ["Y", "8f", 0.0939, 0.3791, 0.9496], ["Y", "8f", 0.223, 0.0557, 0.2893], ["Zn", "8f", 0.1107, 0.2128, 0.5529]], "relaxed_in": "r²SCAN", "starting_structure": "a calculated one from the Alexandria database"}, "ground_state": {"method": "r²SCAN", "program": "our DFT code", "energy_above_hull_meV_per_atom": 57, "magnetic_order": "ferromagnetic", "kind_of_order_is_decided_in_this_method": false}, "notes_on_the_results": {"notes": ["Within 1.5 eV of the Fermi level the density of states, per eV and atom and averaged over about 0.1 eV, is highest (1.54) at −0.70 eV. It stays above half of that from −1.18 to −0.38 eV. Within 1.5 eV of the Fermi level it is lowest (0.46) at the lower end of that range.", "The remaining notes are on the crystal's structure and ground state.", "The magnetic order is undecided, since the lowest states are too close to rank with confidence. DFT often gives a metal weak moments that the real one lacks, so this one's may not be real."]}, "run_times": {"this_property": ["Our DFT code, r²SCAN single point with density of states (14 atoms, 180 k-points, 1,210-point k-mesh for the density of states, spin-polarised): 3.3 min on 16 vCPUs (AMD EPYC)."]}}